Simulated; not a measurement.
{"formula": "La3N2I3", "space_group": "Cmcm", "property": "Bader charges", "method": {"name": "r²SCAN+rVV10, with Bader's analysis of the density", "program": "our DFT code", "known_error": "In our tests on over 100 crystals, our DFT code's and VASP's mean charges of an element differed by 0.01 e in the median, and by about 0.3 e at most, in perchlorates, where our DFT code's match a calculation with all the electrons."}, "notes": ["Sites are numbered by element in the order of the structure's list, and are given only where an element's atoms differ by 0.05 e or more.", "A Bader charge is not an oxidation state: in a salt it's usually smaller, and in an alloy it also counts how the atoms share the space.", "Our own script averages the atoms' charges, and gives any maximum of the density on a bond between two like atoms of a non-metal or metalloid to those atoms.", "The values leave out spin–orbit coupling.", "The remaining notes are on the crystal's structure and ground state.", "The gap in r²SCAN+rVV10 is typically 20 to 30% too narrow, by our tests."], "values": {"mean_charges_e": {"La": 1.84, "N": -1.69, "I": -0.71}, "charges_of_unlike_sites_e": {"I1": -0.66, "I2": -0.73}, "mean_basin_volumes_Å3": {"La": 22.7, "N": 17.5, "I": 43.6}}, "structure": {"cell": {"a": 4.159, "b": 15.835, "c": 14.197}, "sites": [["La", "4c", 0, 0.2233, 0.25], ["La", "8f", 0, 0.1641, 0.5314], ["N", "8f", 0, 0.2665, 0.0866], ["I", "4c", 0, 0.8838, 0.25], ["I", "8f", 0, 0.4308, 0.6204]], "relaxed_in": "r²SCAN+rVV10", "starting_structure": "a calculated one from the Alexandria database"}, "ground_state": {"method": "r²SCAN+rVV10", "program": "our DFT code", "energy_above_hull_meV_per_atom": 44, "magnetic_order": "none"}, "run_times": {"this_property": ["Our DFT code, r²SCAN+rVV10 single point with Bader charges (16 atoms, 96 k-points): 26 s on 16 vCPUs (Intel Xeon)."]}}